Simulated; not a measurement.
{"formula": "CsCuRhF6", "space_group": "Imma", "property": "magnetic ground state among collinear orders", "method": {"name": "r²SCAN", "program": "dft", "known_error": "On insulators without a U in our tests, it told rightly whether a magnet has a net moment or is an antiferromagnet in 124 of 135, missed measured ordered moments by 0.4 μB on average, and gave an order to 9 of 22 that really have none. Its competing phases and elements may have used any of our builds. Put on one zero, their energies agreed within 0.13 meV per atom in nine of ten, but about one magnetic run in fifty ended in another state."}, "notes": ["The moments are spins alone, and a site's is that within a sphere whose radius is about 0.4 of its atom's shortest bond."], "caution": "Some of these results are doubtful; see the notes after them.", "structure": {"cell": {"a": 7.144, "b": 7.371, "c": 10.738}, "sites": [["Cs", "4e", 0, 0.25, 0.609], ["Cu", "4c", 0.25, 0.25, 0.25], ["Rh", "4a", 0, 0, 0], ["F", "4e", 0, 0.25, 0.3053], ["F", "4e", 0, 0.25, 0.9276], ["F", "16j", 0.203, 0.0496, 0.1201]], "relaxed_in": "r²SCAN", "starting_structure": "a calculated one from the Materials Project"}, "values": {"magnetic_order": "antiferromagnetic", "kind_of_order_is_decided_in_this_method": true, "net_moment_μB_per_formula_unit": 0.0, "site_moments_μB": {"Cu": [0.76, -0.76]}, "list_of_orders": [{"order": "the ground state's order (spins opposed in all of the Cu–Cu pairs at 3.56 Å, all at 6.52 Å and none at 7.38 Å)", "energy_meV_per_magnetic_atom": -26}, {"order": "spins opposed in all of the Cu–Cu pairs at 3.56 Å, half at 6.52 Å and all at 7.38 Å", "energy_meV_per_magnetic_atom": -26}, {"order": "spins opposed in all of the Cu–Cu pairs at 3.56 Å, none at 6.52 Å and none at 7.38 Å", "energy_meV_per_magnetic_atom": -25}, {"order": "spins opposed in half of the Cu–Cu pairs at 3.56 Å, half at 6.52 Å and none at 7.38 Å", "energy_meV_per_magnetic_atom": -12.4}, {"order": "parallel spins", "energy_meV_per_magnetic_atom": 0}]}, "ground_state": {"method": "r²SCAN", "program": "dft", "energy_above_hull_meV_per_atom": 0}, "notes_on_the_results": {"notes": ["By their coarse meshes of k-points, the list's energies can be several meV off.", "Spins are opposed in all of the Cu–Cu pairs at 3.57 Å. The spins form alternating (101) layers, 3.0 Å apart. The pairs that F bridges at over 140° are Cu–F–Cu at 3.57 Å (143°), all opposed.", "This is the lowest state found from nine collinear starts. The list's distances and energies, per Cu, are from rougher runs with fewer k-points, on the structure relaxed from parallel spins. With the two compared states relaxed and with the full k-points, this state lies 28 meV per Cu below parallel spins. The list leaves out further states, from −12.4 up.", "Without a U, the gap in r²SCAN of a compound with moments on an open d shell can be several times too narrow."]}}